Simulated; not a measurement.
{"material": "amorphous Sb₄₁Ge₂₆Te₃₃", "family": "selector and phase-change alloys", "design": {"base": "Sb", "second": "Ge", "second_percent": 26, "third": "Te", "third_percent": 33, "fourth": null, "fourth_percent": 0}, "nominal_atomic_percent": {"Ge": 26.0, "Sb": 41.0, "Te": 33.0}, "method": "One cell of this glass, which learned potentials quenched from the melt and DFT then relaxed. One cell's values scatter about the glass's. The melts were cooled under a load, which was chosen to bring six trial glasses near their measured densities. So fast a quench leaves more disorder than a real glass has, and the composition may really crystallise or unmix. The cells were relaxed in r²SCAN+rVV10 at one k-point, without spin, first by VASP and then more tightly by our DFT code, which moved this cell's atoms by up to 0.04 Å. The density, the neighbours, the spectrum and HSE06's levels are our DFT code's, of the cells as it left them. The moduli, the formation energy and any dielectric constant are VASP's, of the cells as VASP had left them. A cell counts as relaxed if no force is over 0.15 eV/Å. A learned potential proposes how the ions follow a strain or a field, and directions in which it slides are pinned. That can leave one cell's modulus a fifth too high. The moduli are Voigt's averages, an upper bound. Neighbours are counted within 0.4 Å of the sum of their covalent radii but not across four-membered rings, and their means are over the atoms. The mean bond length averages each kind of bond's median. The formation energy is from the elements' crystals and molecules, whose runs had their own cutoff and k-meshes, with no correction. The electrons' responses are plain r²SCAN's. The spectrum is our DFT code's, of independent electrons on a 2×2×2 mesh, with the empty bands raised by HSE06's shift. Tauc's line is fitted where α is 100,000 to 400,000 per cm. The index is at 1550 nm, from that spectrum alone. The index leaves out the defects' absorption, below the Tauc gap or under 0.25 eV in r²SCAN. A nearly gapless cell's index can be a fifth from the others'. In plain r²SCAN this cell's gap is 0.31 eV at Γ, but 0.01 eV on the spectrum's mesh, so a gap at Γ overstates its band gap.", "check_against_measurements": {"summary": "Against measurements on chalcogenide films and glasses, this method's mean error, and its root-mean-square error in a change, were: density 3% low and 4% (32 cases, and 1 with no value); Young's modulus 14% low and 20% (32 cases); index 7% high and 11% (18 cases); dielectric constant κ 4% high and 24% (8 cases, and 2 with no value); Tauc gap 22% low and 29% (27 cases). Over amorphous materials of all sorts, they were 1% high and 2% for 50 bond lengths, and 1% high and 13% for 53 coordination numbers. Between like materials the Tauc gap did no better than predicting no change. There were too few cases to judge dielectric constant κ. No formation energy or thermal conductivity was compared. The check didn't have our DFT code's relaxation, spectra and levels, so the errors with those are untested.", "properties": {"density": {"bar": "met", "least_change_taken_as_resolved": "10%"}, "Young's modulus": {"bar": "missed, with an error in a change of 20%, against a bar of 13% and 44% for predicting no change", "least_change_taken_as_resolved": "22%"}, "refractive index": {"bar": "missed, with an error in a change of 11%, against a bar of 3.5% and 22% for predicting no change", "least_change_taken_as_resolved": "13%"}, "mean bond length": {"bar": "missed, with an error in a change of 2.7% among films, against a bar of 2% and 22% for predicting no change", "least_change_taken_as_resolved": "4%"}, "mean coordination number": {"bar": "missed, with an error in a change of 13% (15% among films), against a bar of 10% and 69% for predicting no change", "least_change_taken_as_resolved": "17%"}}, "failed": {"Tauc gap, between like materials": "an error in a change of 29%, against a bar of 9% and 24% for predicting no change"}}, "atoms_in_the_cell": {"Ge": 25, "Sb": 40, "Te": 32}, "density_g_per_cm3": 5.869, "youngs_modulus_gpa": null, "mean_coordination": 3.134, "mean_bond_length_angstrom": 2.772, "formation_energy_ev_per_atom": 0.092, "refractive_index": 5.471, "bulk_modulus_gpa": null, "shear_modulus_gpa": null, "hse06_gap_between_levels_at_gamma_ev": 0.449, "failures": ["It gave no response to a field. As VASP had left it, its gap in r²SCAN is under 0.25 eV, which is too narrow for a finite field."], "structure_from_the_learned_potential": {"cubic_cell_side_angstrom": 14.36, "positions_angstrom": {"Ge": [[5.507, 13.088, 9.851], [12.055, 5.684, 13.744], [3.081, 3.226, 6.467], [8.391, 9.89, 13.876], [12.427, 13.698, 13.029], [9.261, 2.643, 12.918], [6.486, 11.314, 4.717], [2.542, 11.949, 4.504], [8.925, 4.701, 11.467], [1.864, 12.016, 8.218], [9.371, 13.946, 9.7], [7.106, 4.912, 2.437], [10.675, 6.359, 11.831], [0.151, 0.345, 13.934], [10.728, 13.042, 0.434], [1.815, 13.581, 10.32], [12.833, 13.588, 8.374], [2.572, 10.014, 11.347], [7.994, 4.435, 4.83], [9.919, 12.121, 11.391], [10.044, 8.733, 12.32], [9.519, 11.09, 1.393], [7.684, 12.179, 2.731], [4.308, 12.055, 7.943], [6.404, 13.855, 13.256]], "Sb": [[11.883, 14.077, 2.578], [1.584, 5.511, 11.119], [9.317, 7.654, 3.884], [7.937, 7.023, 8.36], [3.03, 7.246, 0.951], [10.394, 12.156, 5.091], [13.956, 7.979, 11.818], [4.705, 13.233, 5.392], [0.544, 9.643, 9.613], [13.043, 4.138, 7.71], [3.526, 8.43, 6.208], [8.932, 4.392, 8.81], [0.321, 6.343, 6.869], [13.504, 1.923, 1.446], [0.207, 13.251, 4.487], [7.236, 2.059, 5.837], [5.092, 0.481, 2.667], [2.309, 7.454, 8.867], [1.332, 10.255, 6.115], [11.17, 1.375, 8.693], [6.6, 6.487, 5.845], [1.066, 5.089, 1.249], [10.51, 4.615, 5.894], [3.212, 10.533, 2.354], [11.138, 9.974, 3.241], [1.452, 1.04, 3.002], [3.587, 1.713, 12.279], [8.276, 10.87, 6.65], [8.567, 6.648, 1.0], [5.279, 9.119, 3.84], [4.276, 4.258, 11.182], [14.223, 4.193, 13.198], [12.263, 9.818, 13.259], [5.405, 9.646, 8.014], [7.977, 0.465, 3.118], [11.668, 5.94, 3.529], [6.454, 2.986, 8.619], [4.91, 5.034, 13.857], [0.804, 1.462, 11.645], [1.67, 4.872, 4.811]], "Te": [[4.724, 5.907, 3.086], [12.168, 6.555, 9.727], [2.973, 3.1, 0.761], [4.869, 2.86, 4.458], [1.421, 8.417, 3.046], [4.604, 8.516, 10.61], [3.458, 12.346, 12.058], [12.092, 11.36, 7.194], [12.535, 7.779, 0.933], [7.618, 13.447, 7.767], [11.683, 1.67, 11.985], [4.728, 5.125, 7.569], [10.453, 4.19, 0.839], [7.717, 1.146, 11.014], [3.898, 0.839, 9.419], [7.278, 11.561, 12.104], [13.505, 11.81, 2.107], [9.847, 9.848, 10.005], [13.102, 7.915, 5.121], [13.145, 12.364, 10.801], [2.141, 13.596, 0.838], [10.547, 1.572, 5.9], [7.269, 6.399, 12.555], [6.441, 8.724, 0.806], [6.646, 3.053, 0.567], [0.835, 0.01, 7.328], [5.61, 12.316, 1.151], [8.678, 0.319, 0.244], [1.544, 9.284, 13.615], [10.199, 7.652, 6.782], [13.924, 2.998, 5.118], [1.282, 3.635, 9.011]]}}, "structure_relaxed_by_dft": {"cubic_cell_side_angstrom": 14.498, "positions_angstrom": {"Ge": [[5.744, 13.413, 9.986], [12.146, 5.767, 13.833], [3.094, 3.258, 6.62], [8.533, 9.893, 14.06], [12.096, 13.325, 12.831], [9.603, 2.594, 12.964], [6.462, 11.416, 4.832], [2.531, 12.08, 4.644], [9.216, 4.623, 11.496], [2.145, 12.526, 8.159], [9.47, 14.338, 9.73], [7.146, 4.977, 2.356], [10.829, 6.433, 11.829], [0.003, 14.23, 13.971], [10.639, 13.119, 0.488], [1.799, 13.672, 10.402], [13.059, 13.947, 8.292], [2.669, 9.995, 11.578], [8.026, 4.584, 4.767], [10.154, 12.432, 11.265], [10.125, 8.796, 12.368], [9.549, 11.124, 1.478], [7.633, 12.075, 2.745], [4.597, 12.245, 8.101], [6.673, 14.123, 13.515]], "Sb": [[11.953, 13.997, 2.614], [1.379, 5.313, 11.24], [9.347, 7.753, 3.973], [7.93, 7.107, 8.341], [2.765, 7.334, 0.882], [10.272, 12.278, 5.182], [14.133, 8.058, 11.876], [4.748, 13.413, 5.391], [0.794, 9.514, 9.704], [13.237, 4.261, 7.607], [3.536, 8.717, 6.626], [9.083, 4.476, 8.827], [0.361, 6.532, 6.971], [13.48, 1.546, 1.181], [0.218, 13.4, 4.457], [7.304, 2.204, 5.769], [5.048, 0.212, 2.718], [2.479, 7.233, 9.116], [1.35, 10.557, 6.485], [11.323, 1.62, 8.834], [6.521, 6.503, 5.895], [0.902, 5.096, 1.296], [10.544, 4.728, 5.846], [3.234, 10.586, 2.564], [11.123, 10.088, 3.414], [1.3, 1.036, 2.852], [3.708, 1.649, 12.43], [8.178, 11.076, 6.897], [8.642, 6.664, 0.83], [5.176, 9.181, 4.178], [4.111, 4.288, 11.411], [14.228, 4.092, 13.405], [12.382, 9.867, 13.282], [5.482, 9.786, 8.439], [7.919, 0.173, 3.24], [11.793, 6.082, 3.554], [6.693, 2.983, 8.503], [4.8, 5.113, 14.098], [0.892, 1.288, 11.921], [1.812, 5.093, 4.974]], "Te": [[4.825, 6.108, 2.907], [12.431, 6.724, 9.801], [2.958, 3.224, 0.834], [4.806, 2.764, 4.525], [1.353, 8.513, 3.096], [4.589, 8.286, 11.067], [3.519, 12.413, 12.048], [12.216, 11.713, 7.128], [12.701, 7.89, 0.829], [7.716, 13.83, 7.807], [11.882, 1.425, 11.953], [4.832, 5.063, 7.77], [10.609, 4.29, 0.938], [7.801, 1.191, 11.294], [4.021, 0.949, 9.549], [7.739, 11.864, 12.378], [13.654, 11.808, 2.15], [10.22, 10.087, 10.053], [13.21, 8.059, 5.254], [13.681, 12.509, 10.462], [2.248, 13.775, 0.833], [10.704, 1.838, 5.899], [7.436, 6.202, 12.701], [6.481, 8.715, 0.689], [6.547, 3.041, 0.606], [0.968, 0.244, 7.157], [5.637, 12.312, 1.067], [8.836, 0.54, 0.533], [1.475, 9.516, 13.868], [10.073, 8.039, 6.754], [14.118, 3.277, 4.961], [1.005, 3.393, 9.168]]}}, "structure_as_vasp_had_left_it": {"cubic_cell_side_angstrom": 14.51, "positions_angstrom": {"Ge": [[5.73, 13.396, 10.024], [12.161, 5.773, 13.844], [3.089, 3.272, 6.649], [8.542, 9.903, 14.08], [12.101, 13.328, 12.835], [9.619, 2.595, 12.975], [6.474, 11.417, 4.829], [2.54, 12.09, 4.643], [9.218, 4.627, 11.507], [2.15, 12.523, 8.169], [9.476, 14.344, 9.733], [7.152, 4.966, 2.354], [10.837, 6.44, 11.841], [14.507, 14.239, 13.99], [10.652, 13.141, 0.49], [1.806, 13.696, 10.407], [13.072, 13.955, 8.3], [2.675, 10.005, 11.573], [8.031, 4.576, 4.774], [10.154, 12.44, 11.274], [10.138, 8.806, 12.384], [9.561, 11.145, 1.48], [7.648, 12.103, 2.752], [4.605, 12.242, 8.108], [6.68, 14.144, 13.522]], "Sb": [[11.962, 14.01, 2.633], [1.375, 5.33, 11.244], [9.359, 7.752, 3.962], [7.938, 7.121, 8.344], [2.773, 7.337, 0.88], [10.278, 12.29, 5.182], [14.148, 8.071, 11.891], [4.759, 13.421, 5.399], [0.783, 9.532, 9.7], [13.227, 4.269, 7.624], [3.538, 8.709, 6.609], [9.087, 4.481, 8.832], [0.352, 6.536, 6.972], [13.484, 1.554, 1.187], [0.225, 13.423, 4.47], [7.319, 2.189, 5.796], [5.043, 0.22, 2.722], [2.47, 7.245, 9.101], [1.349, 10.558, 6.48], [11.333, 1.621, 8.841], [6.53, 6.515, 5.888], [0.904, 5.097, 1.3], [10.559, 4.733, 5.854], [3.235, 10.606, 2.543], [11.14, 10.095, 3.414], [1.301, 1.058, 2.86], [3.708, 1.657, 12.462], [8.186, 11.068, 6.904], [8.653, 6.67, 0.842], [5.183, 9.18, 4.153], [4.109, 4.293, 11.411], [14.247, 4.091, 13.414], [12.396, 9.891, 13.301], [5.487, 9.77, 8.444], [7.92, 0.195, 3.251], [11.81, 6.078, 3.547], [6.686, 2.989, 8.53], [4.805, 5.13, 14.099], [0.887, 1.298, 11.943], [1.809, 5.094, 4.974]], "Te": [[4.823, 6.1, 2.911], [12.44, 6.727, 9.804], [2.973, 3.227, 0.837], [4.811, 2.762, 4.553], [1.35, 8.527, 3.094], [4.602, 8.298, 11.061], [3.527, 12.426, 12.061], [12.24, 11.722, 7.121], [12.716, 7.898, 0.834], [7.719, 13.821, 7.813], [11.901, 1.423, 11.949], [4.84, 5.085, 7.783], [10.621, 4.296, 0.947], [7.812, 1.193, 11.299], [4.028, 0.945, 9.57], [7.734, 11.869, 12.39], [13.666, 11.813, 2.171], [10.222, 10.095, 10.059], [13.222, 8.079, 5.244], [13.69, 12.518, 10.475], [2.247, 13.792, 0.841], [10.708, 1.831, 5.897], [7.44, 6.215, 12.714], [6.485, 8.723, 0.701], [6.55, 3.04, 0.588], [0.977, 0.242, 7.168], [5.644, 12.335, 1.074], [8.848, 0.555, 0.537], [1.48, 9.523, 13.869], [10.099, 8.023, 6.749], [14.129, 3.269, 4.974], [0.995, 3.397, 9.178]]}}, "notes_on_the_results": {"why_null": "Values of youngs_modulus_gpa, bulk_modulus_gpa and shear_modulus_gpa that aren't known to be sound are left out."}, "run_times": ["melt and quench on a learned NEP in LAMMPS, and an anneal on PET-MAD-S 1.6, 6 runs (97 to 103 atoms): 919 to 1,229 s each on 4 vCPUs (AMD EPYC).", "r²SCAN+rVV10 relaxation in our DFT code, 6 runs (97 to 103 atoms): 80 to 167 s each on 8 vCPUs (AMD EPYC).", "r²SCAN optical spectrum and HSE06 levels in our DFT code, 6 runs (97 to 103 atoms): 104 to 214 s each on 16 vCPUs (AMD EPYC, Intel Xeon)."]}